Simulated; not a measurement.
{"formula": "Mg2Rh3Bi", "space_group": "P-3m1", "property": "electric field gradients and quadrupole couplings", "method": {"name": "r²SCAN", "program": "dft", "known_error": "In our tests on 74 crystals, 83 quadrupole couplings of various elements lay typically 10% from the measured ones, and within 25% four times in five, though small ones can be far off."}, "notes": ["The gradients are for atoms at rest. Vzz is the tensor's principal value of largest size. A coupling is the size of eQVzz/h, for the isotope's tabulated quadrupole moment Q (Stone, IAEA, INDC(NDS)-0833, 2021, and for Bi arXiv:2503.19488). A site's number counts its element's sites in the structure's order. The gradients are calculated with harder PAW data than usual, which can change the gradients at elements other than Bi by about a tenth.", "Spin–orbit coupling is left out, which can move the gradients at and beside Bi. In our tests it moved some heavy elements' by next to nothing, and Bi's in Bi₂Se₃ by over half."], "caution": "Some of these results are doubtful; see the notes after them.", "values": {"sites": {"Mg": {"Vzz_1e21_V_per_m2": 0.2, "asymmetry": 0.0, "isotope": "25Mg", "quadrupole_coupling_size_MHz": 0.953, "highest_NQR_line_MHz": 0.286}, "Rh1": {"Vzz_1e21_V_per_m2": 2.93, "asymmetry": 0.0}, "Rh2": {"Vzz_1e21_V_per_m2": -0.89, "asymmetry": 0.0}, "Bi": {"Vzz_1e21_V_per_m2": -1.73, "asymmetry": 0.0, "Vzz_axis": "along c (towards a neighbouring Rh)", "isotope": "209Bi", "quadrupole_coupling_size_MHz": 17.6, "highest_NQR_line_MHz": 2.94}}}, "structure": {"cell": {"a": 4.49, "c": 5.499}, "sites": [["Mg", "2d", "1/3", "2/3", 0.1492], ["Rh", "1a", 0, 0, 0], ["Rh", "2d", "1/3", "2/3", 0.6648], ["Bi", "1b", 0, 0, 0.5]], "relaxed_in": "r²SCAN", "starting_structure": "a calculated one from the Alexandria database"}, "ground_state": {"method": "r²SCAN", "program": "dft", "energy_above_hull_meV_per_atom": 25, "magnetic_order": "none"}, "notes_on_the_results": {"notes": ["At Bi, a coarser mesh of k-points changes the gradient by 8%.", "By Löwdin's projections, Bi's p orbital along the axis of Vzz holds 1.16 electrons, and the two across it 1.16 each on average. These counts move charge from anions to cations, so they compare only between sites with like neighbours, and to about 0.03 electron. In our tests an imbalance of under 0.2 electron followed the gradient poorly.", "At Mg, Rh1 and Rh2, a coarser mesh of k-points may change the gradient by up to a quarter, or by 0.04 × 10²¹ V/m² where it is small."]}, "run_times": {"this_property": ["r²SCAN single point with electric field gradients (6 atoms, 3,888 k-points, 800 eV cutoff): 21 s on 16 vCPUs (AMD EPYC).", "r²SCAN single point with electric field gradients (6 atoms, 2,304 k-points, 800 eV cutoff): 39 s on 4 vCPUs (AMD EPYC).", "r²SCAN single point (6 atoms, 972 k-points): 15 s on 4 vCPUs (AMD EPYC).", "Together these used 9.2 vCPU-minutes."]}}